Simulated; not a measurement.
{"formula": "KBrO4", "space_group": "Pnma", "property": "elastic stiffness", "method": {"name": "r²SCAN, from the stresses under strains of about 1% with the atoms relaxed, at 0 K", "program": "dft", "known_error": "In our tests of r²SCAN on semiconductors and insulators without moments, the bulk modulus was typically 6% from the measured one (167 crystals), and the shear modulus 4%, mostly too high (57)."}, "notes": ["The constants are the independent ones, in Voigt's notation, with x along a and y in the plane of a and b.", "The first three moduli are a polycrystal's, as Hill's means of Reuss's and Voigt's bounds, and they give the sound speeds and the Debye temperature. The hydrostatic bulk modulus is a single crystal's, in the limit of zero pressure. The minimum conductivity is Cahill's estimate of what vibrations alone would carry in the same solid fully disordered, at high temperature, and isn't the crystal's.", "An elastically stable crystal can still have unstable vibrations.", "The remaining notes are on the crystal's structure and ground state.", "The gap in r²SCAN is typically 20 to 30% too narrow, by our tests."], "values": {"bulk_modulus_GPa": 20.3, "shear_modulus_GPa": 9.7, "young_modulus_GPa": 25.1, "poisson_ratio": 0.29, "elastically_stable": true, "elastic_constants_GPa": {"C11": 31.1, "C12": 19.5, "C13": 12.0, "C22": 30.0, "C23": 10.4, "C33": 38.4, "C44": 7.6, "C55": 12.9, "C66": 11.6}, "density_g_per_cm3": 3.09, "hydrostatic_bulk_modulus_GPa": 20.3, "bulk_modulus_bounds_GPa": [20.3, 20.3], "shear_modulus_bounds_GPa": [9.1, 10.3], "universal_anisotropy_index": 0.64, "bulk_over_shear_modulus": 2.1, "young_moduli_along_x_y_z_GPa": [17.6, 17.5, 33.3], "linear_compressibilities_along_x_y_z_per_TPa": [14.3, 18.3, 16.6], "longitudinal_sound_speed_km_per_s": 3.28, "transverse_sound_speed_km_per_s": 1.77, "mean_sound_speed_km_per_s": 1.98, "debye_temperature_K": 232, "minimum_lattice_thermal_conductivity_W_per_m_K": 0.59}, "structure": {"cell": {"a": 8.926, "b": 5.881, "c": 7.492}, "sites": [["K", "4c", 0.1779, 0.25, 0.1615], ["Br", "4c", 0.0719, 0.25, 0.6845], ["O", "4c", 0.2125, 0.25, 0.5474], ["O", "4c", 0.4149, 0.25, 0.9235], ["O", "8d", 0.0815, 0.0259, 0.8111]], "relaxed_in": "r²SCAN", "starting_structure": "a measured one from the Crystallography Open Database"}, "ground_state": {"method": "r²SCAN", "program": "dft", "energy_above_hull_meV_per_atom": 260, "magnetic_order": "none"}, "run_times": {"this_property": ["r²SCAN relaxation in a fixed cell for the elastic constants, 7 runs (24 atoms, 48 k-points): from 9 s (2 steps) to 22 s (4 steps) on 16 vCPUs (AMD EPYC), summing to 1.9 min."]}}